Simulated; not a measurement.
{"formula": "Tl2TeO3", "space_group": "Pban", "property": "refractive index and optical absorption", "method": {"name": "r²SCAN+rVV10 by independent particles, moved to HSE06's gap, without excitons, local fields, phonons or spin–orbit coupling", "program": "dft", "known_error": "In our tests on 54 crystals with direct gaps over 1.2 eV, it missed the refractive index measured below the gap by 3% on average, while Abbe numbers were about a quarter too high, and absorption near the edge was often only half the measured."}, "notes": ["Local fields would lower the index and the absorption most for light polarised perpendicular to its layers. In our tests on four layered semiconductors, that index less the one within the layers was 0.2 to 0.6 too high, so a large birefringence may be half the real one, and a small one many times too small or of the wrong sign. If p, d or f levels of Tl and Te form a band edge, spin–orbit coupling mixes them, which can brighten a weak or forbidden transition, though not one that parity forbids, and can shrink the spread between polarisations.", "The onsets share the error of HSE06's gap. In our tests on 150 semiconductors to which it gave 1 to 4 eV, HSE06 missed the measured gap by 0.3 eV on average, and was up to about 1 eV too narrow in ionic ones.", "Coordinates of k are in the reciprocal axes of the conventional cell.", "The remaining notes are on the crystal's structure and ground state.", "The gap in r²SCAN+rVV10 is typically 20 to 30% too narrow, by our tests."], "caution": "Some of these results are doubtful; see the notes after them.", "values": {"refractive_index_at_long_wavelengths": 2.35, "electronic_permittivity": 5.51, "refractive_index_at_589_nm": 2.5, "refractive_index_at_589_nm_by_polarisation": {"along a": 2.48, "along b": 2.5, "along c": 2.51}, "birefringence_at_long_wavelengths": 0.034, "birefringence_at_589_nm": 0.033, "abbe_number": null, "onset_of_direct_absorption_at_1_per_μm_eV": 2.74, "onset_above_band_gap_eV": 0.26, "onset_of_direct_absorption_at_10_per_μm_eV": 3.53, "direct_absorption_at_589_nm_per_μm": 0, "efficiency_of_an_ideal_solar_cell_0.5_μm_thick_by_direct_absorption_percent": 7.8}, "structure": {"origin_choice": 2, "cell": {"a": 10.94, "b": 16.508, "c": 5.194}, "sites": [["Tl", "8m", 0.1227, 0.167, 0.2473], ["Tl", "8m", 0.1352, 0.0052, 0.7619], ["Te", "8m", 0.1149, 0.6645, 0.7595], ["O", "8m", 0.0522, 0.1893, 0.7198], ["O", "8m", 0.1035, 0.5535, 0.6847], ["O", "8m", 0.1107, 0.656, 0.1216]], "relaxed_in": "r²SCAN+rVV10", "starting_structure": "a measured one from the Crystallography Open Database"}, "ground_state": {"method": "r²SCAN+rVV10", "program": "dft", "energy_above_hull_meV_per_atom": 0, "magnetic_order": "none"}, "notes_on_the_results": {"notes": ["Every transition is moved up by 0.54 eV, which makes the least direct gap 2.48 eV, as in HSE06. That is also its band gap.", "The transition across r²SCAN+rVV10's least direct gap, at the zone-boundary point k = (0, 0, 0.5), is weak: its Kane energy 2|p|²/m is 0.27 eV, as a mean over polarisations (0.80 along a, 0.00 along b and 0.00 along c). The first transition at that point whose mean Kane energy is 1 eV or more lies 0.67 eV higher.", "Some polarisation reaches 1 per μm at 2.55 eV, and at 3.12 eV all of them do, a spread of 0.57 eV. By axis, it is first reached at 2.55 eV along a, 3.12 eV along b and 2.73 eV along c. In between, the strongest absorption falls back to 2.0 per μm, at 2.96 eV.", "Up to 9 eV, the mean ε₂, smoothed by 0.1 eV, has a peak of 6.7 at 5.7 eV.", "The mean index rises by 0.1488 from 656 to 486 nm, for an Abbe number of 10.1, which doesn't count, since the crystal absorbs at or near those wavelengths.", "Sunlight (AM1.5G) offers 6.4 mA/cm² above the band gap of 2.48 eV, of which a film 500 nm thick on a mirror, with no reflection at its front, absorbs 3.9. With only the radiative loss of a perfect absorber with that gap, a film's efficiency would be 7.8%.", "Spin–orbit coupling, which is left out, narrows the least direct gap by 0.09 eV, and may move the onsets by as much."]}, "run_times": {"this_property": ["HSE06 single point with band energies (48 atoms, 6 k-points, bands at 6 k-points): 32 s on 32 vCPUs (AMD EPYC).", "r²SCAN+rVV10 single point with independent-particle optics (48 atoms, 20 k-points, 10-point k-mesh for the optics, 420 bands, k·p interpolation between the k-points): 89 s on 16 vCPUs (Intel Xeon).", "r²SCAN+rVV10 single point with independent-particle optics (48 atoms, 20 k-points, 1 k-point for the optics, 75 empty bands): 80 s on 16 vCPUs (Intel Xeon).", "Together these used 62 vCPU-minutes."]}}